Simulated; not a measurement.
{"material": "BiI₃ on InSe", "family": "stacked monolayers of unlike semiconductors", "design": {"first": "InSe", "second": "BiI3"}, "what": "The band offsets of one monolayer on another. The barrier for an electron is the second sheet's conduction edge less the first's, and for a hole the first's valence edge less the second's. Where a sheet's two faces are of different elements, the one named last faces the other sheet. A polar sheet's free structure may be given either way up. No sheet's stability was tested. Structures are Cartesian, in Å.", "method": "The programs are VASP 6.6.1 (our patched build r9) and our DFT code, both without spin polarisation. Each free sheet is relaxed in r²SCAN+rVV10 in VASP, within its structure type, after a rough relaxation in PBEsol. Its band edges against the vacuum are from HSE06 in VASP, plus a shift by spin–orbit coupling. Its r²SCAN edges, which are given for comparison, are also VASP's, without the coupling. For InSe, the spin–orbit shift is from r²SCAN in VASP. For BiI₃, the spin–orbit shift is the difference between HSE06's bands with and without the coupling, in our DFT code. A slightly strained common cell gives the spacing, the binding and the dipole that joining makes, which is added to the offsets. The stack is relaxed in r²SCAN+rVV10 in VASP, with no dipole correction, and then in our DFT code, with a dipole correction, to forces of 0.03 eV/Å. Its binding and dipole are from single points in r²SCAN+rVV10 in our DFT code, with a dipole correction and without spin–orbit coupling. The common cell stands for a twisted or incommensurate stack, on which the spacing and binding depend. The sheets' mixing of states and screening of each other are left out, as are excitons, and an alloy is one ordered cell. The check against measurements used only VASP, with spin–orbit shifts from r²SCAN, so the steps in our DFT code are untested against measurement.", "check_against_measurements": {"summary": "No barrier for electrons was scored against a measurement in this family. Five between dichalcogenides of Mo, W or Pt were missed by 0.07 eV on average (Baranowski 2017, Li 2021, Catanzaro 2023, Zhao 2024, Zhang 2025). The one that was found for another sheet, from MoS₂ into BN, is converted from two measurements for holes that disagree (Xing 2020, Huberich 2026), and the calculation is 1.3 eV under their mean. The barrier for holes failed its check, mostly through doubtful measurements that it missed by up to 2.8 eV, as from WSe₂ into SnS₂ (Zribi 2019). It was 0.4 to 0.5 eV too small into BN from three dichalcogenides (Ulstrup 2019, Sushko 2020, Magorrian 2022), and 0.4 too large from MoSe₂ into PbI₂ (Xiao 2020). From WS₂ into GaS it is 0.97 eV, against 0.58 for stoichiometric GaS and 0.92 for a sulphur-poor film (Lu 2021). The least change below is a guess from those misses. No binding energy was checked.", "properties": {"barrier for electrons": {"bar": "unchecked", "least_change_taken_as_resolved": "0.6 eV"}}, "failed": {"barrier for holes": "an error in a change of 1.12 eV, against a bar of 0.35 and 1.07 for predicting no change, mostly through three doubtful measurements among nine"}}, "caution": "Some of these results are doubtful; see the notes after them.", "first": {"name": "InSe", "formula": "InSe", "structure_type": "like GaSe, with pairs of bonded cations", "edges_against_the_facing_vacuum_eV": {"r2SCAN": {"valence": -6.247, "conduction": -4.191}, "HSE06": {"valence": -6.51, "conduction": -4.098}, "HSE06_with_spin_orbit_shift": {"valence": -6.481, "conduction": -4.092}}, "edges_in_this_cell's_zone": ["0.26 Å⁻¹ from Γ", "Γ"], "gap_eV": 2.388, "least_direct_gap_eV": 2.426, "vacuum_rise_from_far_to_facing_side_eV": 0.0, "before_relaxing": {"symbols": ["Se", "In", "In", "Se"], "cell": [[4.0348, 0.0, 0.0], [-2.0174, 3.494239, 0.0], [0.0, 0.0, 19.238218]], "positions": [[0.0, 2.329493, 7.0], [0.0, 0.0, 8.199109], [0.0, 0.0, 11.039109], [0.0, 2.329493, 12.238218]]}, "relaxed": {"symbols": ["Se", "In", "In", "Se"], "cell": [[4.011502, 0.0, 0.0], [-2.005751, 3.474063, 0.0], [0.0, 0.0, 19.338105]], "positions": [[-0.0, 2.316042, 7.0], [-0.0, 0.0, 8.276036], [-0.0, 0.0, 11.062069], [-0.0, 2.316042, 12.338105]]}}, "second": {"name": "BiI3", "formula": "BiI3", "structure_type": "a honeycomb of octahedra, like BiI₃", "edges_against_the_facing_vacuum_eV": {"r2SCAN": {"valence": -6.757, "conduction": -3.831}, "HSE06": {"valence": -7.041, "conduction": -3.775}, "HSE06_with_spin_orbit_shift": {"valence": -6.775, "conduction": -4.74}}, "edges_in_this_cell's_zone": ["0.28 Å⁻¹ from Γ", "Γ"], "gap_eV": 2.035, "least_direct_gap_eV": 2.181, "vacuum_rise_from_far_to_facing_side_eV": -0.0, "before_relaxing": {"symbols": ["I", "I", "I", "Bi", "I", "I", "Bi", "I"], "cell": [[7.455266, 0.0, 0.0], [-3.727633, 6.45645, 0.0], [0.0, 0.0, 17.396724]], "positions": [[1.242544, 2.15215, 7.0], [2.485089, 0.0, 10.396724], [4.970178, -0.0, 7.0], [0.0, 4.3043, 8.698362], [2.485089, 4.3043, 10.396724], [-2.485089, 4.3043, 7.0], [3.727633, 2.15215, 8.698362], [-1.242544, 2.15215, 10.396724]]}, "relaxed": {"symbols": ["I", "I", "I", "Bi", "I", "I", "Bi", "I"], "cell": [[7.569155, 0.0, 0.0], [-3.784578, 6.555081, 0.0], [0.0, 0.0, 17.616638]], "positions": [[1.27976, 2.216609, 7.0], [2.559519, 0.0, 10.616638], [5.009636, 0.0, 7.0], [0.0, 4.370054, 8.808319], [2.504818, 4.338472, 10.616638], [-2.504818, 4.338472, 7.0], [3.784578, 2.185027, 8.808319], [-1.27976, 2.216609, 10.616638]]}}, "alignment": "type II, with electrons in BiI₃ and holes in InSe, 1.69 eV apart", "barriers_from_first_into_second_eV": {"electron": -0.694, "hole": 0.341}, "stack": {"principal_strains": [[0.0236, 0.0236], [-0.022, -0.022]], "spacing_A": 3.564, "rigid_binding_meV_per_A2": 10.51, "rise_of_second_sheet_by_the_dipole_eV": -0.047, "before_relaxing": {"symbols": ["Se", "In", "In", "Se", "Se", "In", "In", "Se", "Se", "In", "In", "Se", "Se", "In", "In", "Se", "Se", "In", "In", "Se", "Se", "In", "In", "Se", "Se", "In", "In", "Se", "Se", "In", "In", "Se", "Se", "In", "In", "Se", "Se", "In", "In", "Se", "Se", "In", "In", "Se", "Se", "In", "In", "Se", "Se", "In", "In", "Se", "I", "I", "I", "Bi", "I", "I", "Bi", "I", "I", "I", "I", "Bi", "I", "I", "Bi", "I", "I", "I", "I", "Bi", "I", "I", "Bi", "I", "I", "I", "I", "Bi", "I", "I", "Bi", "I"], "cell": [[14.804837, 0.0, 0.0], [7.402418, 12.821365, 0.0], [0.0, 0.0, 26.428743]], "positions": [[13.096586, 10.191341, 7.0], [11.388336, 11.835106, 8.276036], [11.388336, 11.835106, 11.062069], [13.096586, 10.191341, 12.338105], [17.082504, 9.205082, 7.0], [15.374254, 10.848847, 8.276036], [15.374254, 10.848847, 11.062069], [17.082504, 9.205082, 12.338105], [6.263585, 8.218823, 7.0], [19.360171, 9.862588, 8.276036], [19.360171, 9.862588, 11.062069], [6.263585, 8.218823, 12.338105], [10.249502, 7.232565, 7.0], [8.541252, 8.876329, 8.276036], [8.541252, 8.876329, 11.062069], [10.249502, 7.232565, 12.338105], [14.23542, 6.246306, 7.0], [12.52717, 7.890071, 8.276036], [12.52717, 7.890071, 11.062069], [14.23542, 6.246306, 12.338105], [3.416501, 5.260047, 7.0], [16.513087, 6.903812, 8.276036], [16.513087, 6.903812, 11.062069], [3.416501, 5.260047, 12.338105], [7.402418, 4.273788, 7.0], [5.694168, 5.917553, 8.276036], [5.694168, 5.917553, 11.062069], [7.402418, 4.273788, 12.338105], [11.388336, 3.287529, 7.0], [9.680086, 4.931294, 8.276036], [9.680086, 4.931294, 11.062069], [11.388336, 3.287529, 12.338105], [15.374254, 2.301271, 7.0], [13.666004, 3.945035, 8.276036], [13.666004, 3.945035, 11.062069], [15.374254, 2.301271, 12.338105], [4.555335, 1.315012, 7.0], [2.847084, 2.958776, 8.276036], [2.847084, 2.958776, 11.062069], [4.555335, 1.315012, 12.338105], [8.541252, 0.328753, 7.0], [6.833002, 1.972518, 8.276036], [6.833002, 1.972518, 11.062069], [8.541252, 0.328753, 12.338105], [19.929588, 12.163859, 7.0], [10.81892, 0.986259, 8.276036], [10.81892, 0.986259, 11.062069], [19.929588, 12.163859, 12.338105], [9.110668, 11.1776, 7.0], [0.0, 0.0, 8.276036], [0.0, 0.0, 11.062069], [9.110668, 11.1776, 12.338105], [5.262778, 4.412902, 19.428743], [2.759641, 4.412902, 15.812105], [1.561568, 2.33778, 19.428743], [7.712418, 4.443788, 17.620424], [6.46085, 2.33778, 15.812105], [8.91049, 6.580682, 19.428743], [4.011209, 2.306894, 17.620424], [6.514346, 6.580682, 15.812105], [12.665196, 4.412902, 19.428743], [10.162059, 4.412902, 15.812105], [8.963987, 2.33778, 19.428743], [15.114837, 4.443788, 17.620424], [13.863268, 2.33778, 15.812105], [16.312909, 6.580682, 19.428743], [11.413628, 2.306894, 17.620424], [13.916765, 6.580682, 15.812105], [8.963986, 10.823584, 19.428743], [6.46085, 10.823585, 15.812105], [5.262777, 8.748462, 19.428743], [11.413627, 10.85447, 17.620424], [10.162059, 8.748462, 15.812105], [5.209281, 0.17, 19.428743], [7.712418, 8.717576, 17.620424], [2.813137, 0.17, 15.812105], [16.366405, 10.823584, 19.428743], [13.863268, 10.823585, 15.812105], [12.665196, 8.748462, 19.428743], [18.816046, 10.85447, 17.620424], [17.564477, 8.748462, 15.812105], [12.6117, 0.17, 19.428743], [15.114837, 8.717576, 17.620424], [10.215556, 0.17, 15.812105]]}, "relaxed": {"symbols": ["Se", "In", "In", "Se", "Se", "In", "In", "Se", "Se", "In", "In", "Se", "Se", "In", "In", "Se", "Se", "In", "In", "Se", "Se", "In", "In", "Se", "Se", "In", "In", "Se", "Se", "In", "In", "Se", "Se", "In", "In", "Se", "Se", "In", "In", "Se", "Se", "In", "In", "Se", "Se", "In", "In", "Se", "Se", "In", "In", "Se", "I", "I", "I", "Bi", "I", "I", "Bi", "I", "I", "I", "I", "Bi", "I", "I", "Bi", "I", "I", "I", "I", "Bi", "I", "I", "Bi", "I", "I", "I", "I", "Bi", "I", "I", "Bi", "I"], "cell": [[14.804837, 0.0, 0.0], [7.402418, 12.821365, 0.0], [0.0, 0.0, 26.614932]], "positions": [[13.154048, 10.239515, 7.050412], [11.450773, 11.881389, 8.284049], [11.438954, 11.883737, 11.075998], [13.149775, 10.218751, 12.258612], [17.15879, 9.264886, 7.046262], [15.436363, 10.902404, 8.25758], [15.423209, 10.905153, 11.043823], [17.143596, 9.270918, 12.25044], [6.339591, 8.272467, 7.062807], [19.434005, 9.918966, 8.276594], [19.439233, 9.928576, 11.066807], [6.331555, 8.280079, 12.297881], [10.309196, 7.270136, 7.056626], [8.615299, 8.919287, 8.29136], [8.6176, 8.917398, 11.085551], [10.330673, 7.250552, 12.281789], [14.310908, 6.282303, 7.04357], [12.596329, 7.926345, 8.254359], [12.596518, 7.91636, 11.039939], [14.328056, 6.285879, 12.24537], [3.503595, 5.303321, 7.051014], [16.59339, 6.953999, 8.248189], [16.600803, 6.962473, 11.032829], [3.507211, 5.333285, 12.271324], [7.476316, 4.318484, 7.051959], [5.777386, 5.966935, 8.275916], [5.793091, 5.976574, 11.06709], [7.477836, 4.322132, 12.310449], [11.463172, 3.327579, 7.059302], [9.7517, 4.966884, 8.279169], [9.753185, 4.950572, 11.070645], [11.476938, 3.324635, 12.295296], [15.457916, 2.338956, 7.062295], [13.745247, 3.982172, 8.272067], [13.75123, 3.97095, 11.061429], [15.467609, 2.348425, 12.304231], [4.626023, 1.359092, 7.063152], [2.926135, 3.009716, 8.283034], [2.930552, 3.014054, 11.075678], [4.620864, 1.359348, 12.302561], [8.610244, 0.387274, 7.054488], [6.90137, 2.024762, 8.281941], [6.888452, 2.032983, 11.074184], [8.58636, 0.376467, 12.286272], [20.004965, 12.222164, 7.065543], [10.884787, 1.033069, 8.28715], [10.880864, 1.030049, 11.08052], [19.995685, 12.223226, 12.309432], [9.174598, 11.220552, 7.067563], [0.073775, 0.046778, 8.295136], [7.476374, 12.866894, 11.089038], [9.173718, 11.214229, 12.318705], [5.101839, 4.404862, 19.466024], [2.591389, 4.356336, 15.824901], [1.422671, 2.194671, 19.500623], [7.584868, 4.364368, 17.638978], [6.343221, 2.242287, 15.786042], [8.860348, 6.497077, 19.459611], [3.881823, 2.238887, 17.649857], [6.380646, 6.493589, 15.779453], [12.488658, 4.337179, 19.542212], [10.038942, 4.359595, 15.791695], [8.792906, 2.202977, 19.47569], [14.967705, 4.361301, 17.721407], [13.736077, 2.266504, 15.811909], [16.195111, 6.447955, 19.62852], [11.277785, 2.225856, 17.654139], [13.680946, 6.561673, 16.002035], [8.803775, 10.790601, 19.478744], [6.346724, 10.75068, 15.786754], [5.184273, 8.635165, 19.519111], [11.311589, 10.80153, 17.700946], [10.103542, 8.692087, 15.811096], [5.112198, 0.137516, 19.534683], [7.614861, 8.639061, 17.629787], [2.676121, 0.084845, 15.810636], [16.314281, 10.78036, 19.620657], [13.871944, 10.834554, 15.993436], [12.504956, 8.702439, 19.620568], [18.723166, 10.765725, 17.697909], [17.47661, 8.529573, 16.000517], [12.563079, 0.116392, 19.487374], [15.006132, 8.644747, 17.830732], [10.088906, 0.057259, 15.818995]]}}, "notes_on_the_results": {"warnings": ["One barrier is too near zero for this method to settle the type of alignment."]}, "run_times": ["HSE06 bands of a free sheet in our DFT code, on 6×6 k-points (8 atoms): 24 s on 16 vCPUs (AMD EPYC).", "HSE06 bands of a free sheet with spin–orbit coupling in our DFT code, on 6×6 k-points (8 atoms): 1,705 s on 16 vCPUs (AMD EPYC).", "relaxation in r²SCAN+rVV10, in our DFT code (84 atoms): 177 s on 16 vCPUs (AMD EPYC).", "single point in r²SCAN+rVV10, in our DFT code, 3 runs (32 to 84 atoms): 24 to 44 s each on 16 vCPUs (AMD EPYC)."]}